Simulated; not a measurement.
{"formula": "La2YPd2AgIn3", "space_group": "Amm2", "property": "plasma frequency and Fermi velocity", "method": {"name": "r²SCAN", "program": "The DFT code and BoltzTraP2 26.3.1", "known_error": "In our tests on 28 metals, its plasma frequencies missed the measured ones by 13% in the median and were mostly too high, most of all in the magnets Fe and FeSn, at 1.7 and 2.6 times the measured."}, "notes": ["BoltzTraP2 interpolated the bands from 430 irreducible k-points. The sums over the Fermi surface are at 300 K, without spin–orbit coupling. The plasma frequency is Drude's, unscreened. All electrons are taken to have one mean free path λ, which isn't calculated. Correlations that make electrons heavier are left out."], "values": {"plasma_frequency_eV": 3.22, "rms_fermi_velocity_1e5_m_per_s": 4.04, "resistivity_times_mean_free_path_1e-16_ohm_m2": 21.9, "lowest_plasma_frequency_eV": 2.2, "highest_plasma_frequency_eV": 4.6, "resistivity_times_mean_free_path_along_best_axis_1e-16_ohm_m2": 11.2, "resistivity_times_mean_free_path_along_worst_axis_1e-16_ohm_m2": 42.5}, "structure": {"cell": {"a": 4.044, "b": 13.62, "c": 7.813}, "sites": [["La", "4d", 0, 0.2082, 0], ["Y", "2a", 0, 0, 0.378], ["Pd", "4e", 0.5, 0.1637, 0.2918], ["Ag", "2a", 0, 0, 0.7894], ["In", "2b", 0.5, 0, 0.0545], ["In", "4e", 0.5, 0.1252, 0.6584]], "relaxed_in": "r²SCAN", "starting_structure": "a calculated one from the Open Quantum Materials Database"}, "ground_state": {"method": "r²SCAN", "program": "dft", "energy_above_hull_meV_per_atom": 18, "magnetic_order": "none"}, "notes_on_the_results": {"notes": ["The plasma frequency is 4.60 eV along a, 2.27 along b and 2.20 along c, with a root mean square of 3.22. On their own k-mesh, these sums have 0.58 states per eV and atom at the Fermi level.", "The resistivity times λ is 11.2 × 10⁻¹⁶ Ω m² along a, 40.6 along b and 42.5 along c, with a harmonic mean of 21.9."]}, "run_times": {"this_property": ["r²SCAN single point with band energies (9 atoms, 210 k-points, bands at 70 k-points): 35 s on 4 vCPUs (AMD EPYC).", "r²SCAN single point with band energies, 4 runs (9 atoms, 210 k-points): from 21 s (bands at 175 k-points) to 42 s (bands at 320 k-points) on 16 vCPUs (AMD EPYC), summing to 2.1 min.", "BoltzTraP2, band interpolation and Boltzmann transport, 3 runs (9 atoms, 6 bands): from 4 s (70 irreducible k-points) to 4 s (430 irreducible k-points) on 4 vCPUs (AMD EPYC), summing to 12 s.", "Together these used 36 vCPU-minutes."]}}